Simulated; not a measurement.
{"formula": "FeTe2", "space_group": "Pnnm", "property": "point defect", "of": {"defect": "Sb on Te's site"}, "method": {"name": "HSE06 supercell at one k-point, with the atoms held where r²SCAN left them after a search in PBEsol, and corrected for its size", "program": "VASP 6.6.1, with our DFT code for the band gap and the permittivities, and pydefect 0.10.1 for the correction", "known_error": "Only two deep acceptors' levels were checked, which were 0.06 and 0.13 eV deeper than measured."}, "notes": ["Charges from +1 to −1 were calculated, in a supercell of 48 atoms whose images lie 10.5 Å apart. There, at one mean-value k-point, away from Γ, VASP relaxed eight defect structures with PBEsol, and then, with r²SCAN, the best at each charge that the defect held. A relaxation stops, often at its first step in the second functional, once it is predicted to gain under 4 meV more in the first or 8 meV in the second, and that gain is counted. One that runs out of steps may have up to 50 meV left. The size correction (after Kumagai and Oba) uses a static permittivity of 21 to 32 by axis.", "This method can miss carriers that trap themselves on low-spin Co in its oxides, so it may miss one on Fe here, and a shallow level may in truth be deep.", "Only the nearest neighbours are listed, so longer bonds may be left out.", "A shallow level's depth isn't the hybrid's own, since the model takes its mass and permittivity from the study in r²SCAN. HSE06 may make the gap of a non-magnetic compound of Fe far too wide, as it does pyrite's by over 1 eV, so levels may lie nearer one edge or both than is given."], "caution": "The crystal's structure or ground state is in some doubt; see the notes after the results.", "structure": {"cell": {"a": 5.246, "b": 6.246, "c": 3.88}, "sites": [["Fe", "2a", 0, 0, 0], ["Te", "4g", 0.2241, 0.363, 0]], "relaxed_in": "r²SCAN", "starting_structure": "a calculated one from the Materials Project"}, "values": {"host_band_gap_eV": 1.09, "stable_charges": [0, -1], "transition_levels": [{"charges": "0/-1", "above_valence_band_eV": 0.0, "below_conduction_band_eV": 1.09, "kind": "shallow acceptor"}]}, "ground_state": {"method": "r²SCAN", "program": "our DFT code", "energy_above_hull_meV_per_atom": 25, "magnetic_order": "none"}, "notes_on_the_results": {"notes": ["VASP then ran HSE06 on two of the defect's structures and on the perfect cell, with the atoms held. Those are the states that were stable in r²SCAN or might become so, and the hybrid hasn't tested any other charge. The valence-band top is the perfect cell's highest level, moved by r²SCAN's step from its k-point to the true top, and the gap of 1.1 eV is HSE06's by our DFT code. These values leave out spin–orbit coupling, which narrows the ground state's gap by 0.02 eV.", "As the Fermi level rises through the gap, the defect's charge goes from 0 to −1. (0/−1) is shallow: no deeper state of its hole was found, and a hydrogen-like model with a calculated band mass of 0.43 free-electron masses binds it by under 0.01 eV. No positive state was found to be stable in the gap.", "Counting from the valence-band top, the study from r²SCAN's energies, in the same gap, has (0/−1) shallow, under 0.01 eV from the valence-band top by a hydrogen-like model.", "At a charge of −1, it has 3 Fe at 2.59 Å and 1 Te at 2.88 Å, where Te had 3 Fe at 2.56 Å and 1 Te at 2.91 Å.", "The remaining notes are on the crystal's structure and ground state.", "In r²SCAN, a gap as narrow as this crystal's is often half the real one, or less."]}, "run_times": {"this_property": ["Our DFT code, r²SCAN single point (6 atoms, 72 k-points): 6 s on 4 vCPUs (AMD EPYC).", "Our DFT code, HSE06 single point with band energies (6 atoms, 175 k-points, bands at 8 k-points): 2.1 min on 16 vCPUs (AMD EPYC).", "Our DFT code, r²SCAN single point with band energies (6 atoms, 180 k-points, bands at 4 k-points): 8 s on 4 vCPUs (AMD EPYC).", "Our DFT code, r²SCAN DFPT Γ-point phonons, permittivity and Born charges with their ground state (6 atoms, 200 k-points, further k-points of its own for the field's response): 41 s on 16 vCPUs (AMD EPYC).", "pydefect, finite-size charge corrections, 8 runs: 2 to 3 s each on 4 vCPUs (AMD EPYC), summing to 19 s.", "Its runs, timed or not, include those on the perfect crystal, and the semilocal search for the defect's structures."]}}